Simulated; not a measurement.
{"formula": "Zr4NiSi", "space_group": "I422", "property": "electric field gradients and quadrupole couplings", "method": {"name": "r²SCAN", "program": "our DFT code", "known_error": "In our tests on 74 crystals, 83 quadrupole couplings of various elements lay typically 10% from the measured ones, and within 25% four times in five, though small ones can be far off."}, "notes": ["The gradients are for atoms at rest. Vzz is the tensor's principal value of largest size. A coupling is the size of eQVzz/h, for the isotope's tabulated quadrupole moment Q (Stone, IAEA, INDC(NDS)-0833, 2021).", "The gradient at Ni is less sure than the known error says. In our repeats of gradients over 0.3 × 10²¹ V/m² that passed our other checks, our DFT code's and VASP's sizes differed by over a quarter at 17 of 48 sites of Ni and 12 of 44 of Ir, against 4% of all others."], "caution": "Some of these results are doubtful; see the notes after them.", "structure": {"cell": {"a": 6.502, "c": 5.371}, "sites": [["Zr", "8j", 0.1604, 0.6604, 0.25], ["Ni", "2a", 0, 0, 0], ["Si", "2b", 0, 0, 0.5]], "relaxed_in": "r²SCAN", "starting_structure": "a calculated one from the Alexandria database"}, "values": {"sites": {"Zr": {"Vzz_1e21_V_per_m2": 7.93, "asymmetry": 0.88, "isotope": "91Zr", "quadrupole_coupling_size_MHz": 33.8, "highest_NQR_line_MHz": 9.11}, "Ni": {"Vzz_1e21_V_per_m2": -2.56, "asymmetry": 0.0, "Vzz_axis": "along c (towards a neighbouring Si)", "isotope": "61Ni", "quadrupole_coupling_size_MHz": 10.0, "highest_NQR_line_MHz": 5.02}, "Si": {"Vzz_1e21_V_per_m2": 3.68, "asymmetry": 0.0}}}, "ground_state": {"method": "r²SCAN", "program": "our DFT code", "energy_above_hull_meV_per_atom": 42, "magnetic_order": "none"}, "notes_on_the_results": {"notes": ["By Löwdin's projections, Ni's d orbitals hold 8.80 electrons, and dxy + dx²−y² − (dxz + dyz)/2 − dz² is +0.03, with z along the axis of Vzz. These counts move charge from anions to cations, so they compare only between sites with like neighbours, and to about 0.03 electron. A positive imbalance makes Vzz more positive, but uneven p orbitals, which aren't counted, often outweigh it.", "At Zr and Si, a coarser mesh of k-points may change the gradient by up to a quarter, or by 0.04 × 10²¹ V/m² where it is small.", "Where the asymmetry is near 1, Vzz's sign and axis say little."]}, "run_times": {"this_property": ["Our DFT code, r²SCAN single point with electric field gradients (6 atoms, 16×16×16 k-mesh): 17 s on 16 vCPUs (AMD EPYC).", "Our DFT code, r²SCAN single point with electric field gradients (6 atoms, 12×12×12 k-mesh): 23 s on 4 vCPUs (AMD EPYC).", "Our DFT code, r²SCAN single point (6 atoms, 768 k-points): 24 s on 4 vCPUs (AMD EPYC).", "Together these used 7.7 vCPU-minutes."]}}